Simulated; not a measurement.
{"formula": "CoS", "space_group": "P6_3/mmc", "property": "surface energy and work function", "of": {"face": "(0 0 0 1)", "termination": "half a plane of S, with Co at 1.29 Å beneath it as cut"}, "method": {"name": "r²SCAN on a slab", "program": "dft"}, "notes": ["The cut leaves half of one plane on each side, and a face that ends in a whole plane can have very different values.", "The cut breaks 29.6 Co–S (2.35 to 2.38 Å) and 9.9 Co–Co (2.58 Å) bonds per nm², for the two new faces together.", "The slab is bare and stoichiometric. A learned potential (PET-OMat) chose its cut and starting positions, from which r²SCAN relaxed it, with its middle held.", "The remaining notes are on the crystal's structure and ground state.", "A real form can lie above another if it is made at high pressure or temperature. DFT can also misrank two forms, as r²SCAN puts rutile above anatase, and hcp Co above bcc.", "A non-collinear magnetic order, of which none was calculated, may be lower.", "Without a U, r²SCAN can turn an insulating sulfide or selenide with moments into a metal, as r²SCAN did GaV₄S₈ in our tests, though most such metals had no gap in HSE06 either.", "r²SCAN can give a metal moments that are too large, or that the real one lacks, and can choose the wrong order."], "caution": "Some of these results are doubtful; see the notes after them.", "values": {"surface_energy_J_per_m2": null, "work_function_eV": null}, "structure": {"cell": {"a": 3.419, "c": 5.168}, "sites": [["Co", "2a", 0, 0, 0], ["S", "2c", "1/3", "2/3", 0.25]], "relaxed_in": "r²SCAN", "starting_structure": "a calculated one from the Materials Project", "slab": {"atoms": 16, "thickness_A": 10.3, "surface_cell": {"a": 3.41, "b": 5.93, "gamma": 90.0}}}, "ground_state": {"method": "r²SCAN", "program": "dft", "energy_above_hull_meV_per_atom": 139, "magnetic_order": "antiferromagnetic"}, "notes_on_the_results": {"notes": ["The slab, or the cell that it's set against, may not have kept the crystal's state of spins and orbitals. So its figures are unreliable, and none is given as a value.", "The remaining notes are on the crystal's structure and ground state.", "The crystal lies 139 meV per atom above another structure of this formula, one from our own calculations in space group F-43m.", "In its magnetic order, a distortion strains the crystal by up to 0.2% and shifts atoms by up to 0.02 Å, which is averaged out in the structure that is given."], "on_the_method": {"known_error": "None applies, since it gives no value."}}, "run_times": {"this_property": ["The learned potential PET-OMat, first guess at the structure, which DFT may not use (8 atoms): 7 s on 4 vCPUs (Intel Xeon).", "The learned potential PET-OMat, screening and relaxations of candidate slabs, 3 runs (at most 96 atoms): from 47 s (1 face) to 3.5 min (13 faces) on 16 vCPUs, summing to 6.5 min.", "r²SCAN relaxation in a fixed cell, 3 runs (spin-polarised, cell with vacuum): from 81 s (16 atoms, 77 k-points, 6 steps) to 12 min (40 atoms, 36 k-points, 13 steps) on 16 vCPUs (Intel Xeon), summing to 20 min.", "r²SCAN single point, 6 runs (spin-polarised): from 13 s (8 atoms, 2,090 k-points) to 4.4 min (40 atoms, 72 k-points, cell with vacuum) on 16 vCPUs (Intel Xeon), summing to 8.9 min.", "Together these used 9.4 vCPU-hours.", "These runs were for 3 cuts of its faces together."]}}